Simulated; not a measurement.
{"formula": "NbIr5Al4", "space_group": "P4/mmm", "property": "Bader charges", "method": {"name": "r²SCAN, with Bader's analysis of the density", "program": "our DFT code", "known_error": "In our tests on over 100 crystals, our DFT code's and VASP's mean charges of an element differed by 0.01 e in the median, and by about 0.3 e at most, in perchlorates, where our DFT code's match a calculation with all the electrons."}, "notes": ["Sites are numbered by element in the order of the structure's list, and are given only where an element's atoms differ by 0.05 e or more.", "A Bader charge is not an oxidation state: in a salt it's usually smaller, and in an alloy it also counts how the atoms share the space.", "Our own script averages the atoms' charges, and gives any maximum of the density on a bond between two like atoms of a non-metal or metalloid to those atoms.", "Electrons between the atoms, as in an electride, count as an atom's unless the density has a maximum there.", "The values leave out spin–orbit coupling."], "values": {"mean_charges_e": {"Nb": 1.31, "Ir": -2.09, "Al": 2.29}, "charges_of_unlike_sites_e": {"Ir1": -2.25, "Ir2": -1.84, "Ir3": -2.27}, "mean_basin_volumes_Å3": {"Nb": 13.0, "Ir": 21.9, "Al": 4.1}}, "structure": {"cell": {"a": 2.94, "c": 16.068}, "sites": [["Nb", "1a", 0, 0, 0], ["Ir", "1d", 0.5, 0.5, 0.5], ["Ir", "2h", 0.5, 0.5, 0.1199], ["Ir", "2h", 0.5, 0.5, 0.3116], ["Al", "2g", 0, 0, 0.2128], ["Al", "2g", 0, 0, 0.4047]], "relaxed_in": "r²SCAN", "starting_structure": "a calculated one from the Alexandria database"}, "ground_state": {"method": "r²SCAN", "program": "our DFT code", "energy_above_hull_meV_per_atom": 0, "magnetic_order": "none"}, "run_times": {"this_property": ["Our DFT code, r²SCAN single point with Bader charges (10 atoms, 676 k-points): 21 s on 4 vCPUs (AMD EPYC)."]}}